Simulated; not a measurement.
{"property": "migration barrier, by several methods", "host": "BeO", "host_structure": "wurtzite", "defect": "interstitial B", "charge": -1, "unpaired_electrons": 0, "definition": "The highest point of the lowest path that was found on which the guest can travel without end in at least one direction, counted from the defect's lowest form (a form is a relaxed local minimum), at a fixed charge and spin. As for diffusion in equilibrium, the path needn't pass through that form, though a guest that starts there has to get out of it first. The guest may take a host atom's site while that atom stays beside it (within 3.3 Å for the lowest form, unless the path has a lower one, and about 4.6 Å on the way, or 0.3 Å more in the larger cell). It leaves out the energy to form the defect, and any trapping at others. That path is r²SCAN's, for travel within the (0 0 1) plane. A rough first look in r²SCAN tried the charges +3, +1 and −1. This one was taken as the lowest of those over part of the gap. It needn't be the stable one at a given Fermi level.", "in_every_method": "The structures are r²SCAN's, in fixed supercells on the host's r²SCAN lattice, and the other methods' values are at those. A method shares the doubts of those that it builds on. There is no zero-point, thermal or spin–orbit term, and the two functionals have no added dispersion term. The values are for supercells with no spin polarisation, and a state with opposite moments on two parts of the defect can be lower. A charged cell has a uniform background, and no correction, which would nearly cancel in a barrier.", "check_against_measurements": "The only measured barriers of interstitials in oxides were of H, Li and He in TiO₂, SnO₂ and In₂O₃. The methods agreed far better with each other than with those. The search can miss a lower form or path, which no later method would mend, and a measured barrier can include trapping or be along a harder direction.", "methods": [{"method": "r²SCAN", "program": "dft", "how": "Plane-wave PAW DFT, on the host's r²SCAN lattice, with the supercell fixed and all atoms free. Forms were relaxed from many starts and joined by climbing-image elastic bands, in r²SCAN at 420 eV, in 144 sites with one mean-value k-point. The search then went on from its low forms and hops in 432 sites with the Γ point. In all it took 173 relaxations and 142 bands in r²SCAN. r²SCAN's barrier is from single points on the deciding structures, at 520 eV with one mean-value k-point. Those runs were made earlier, and aren't among the times below.", "known_error": "It missed 5 measured barriers in oxides by 0.42 eV on average (at worst 1.16 too low).", "barrier_eV": 0.82}, {"method": "HSE06", "program": "dft", "how": "r²SCAN's value, plus the change from r²SCAN to HSE06 in self-consistent single points, in 144 sites at 520 eV with one mean-value k-point.", "known_error": "It missed 5 measured barriers in oxides by 0.44 eV on average (at worst 1.17 too low).", "barrier_eV": 0.78}, {"method": "RPA+ on r²SCAN's orbitals", "program": "dft", "how": "r²SCAN's value, plus the change from r²SCAN to exact exchange with random-phase correlation and a local short-range correction, evaluated once on r²SCAN's orbitals. That is for the whole cell of 144 sites at 500 eV, without the cores' correlation, at the one k-point (½, ½, 0).", "known_error": "It missed 5 measured barriers in oxides by 0.47 eV on average (at worst 1.16 too low). Another k-point moved its change by up to 0.24 eV in a test with a small gap, and by 0.03 or less in four others.", "barrier_eV": 1.05, "each_run_with_its_scf": ["18.8 minutes on 32 vCPUs, with 22 GiB", "17.3 minutes on 32 vCPUs, with 22 GiB"]}, {"method": "RPA+ on HSE06's orbitals", "program": "dft", "how": "HSE06's value, plus the change from HSE06 to exact exchange with random-phase correlation and a local short-range correction, evaluated once on HSE06's orbitals. That is for the whole cell of 144 sites at 500 eV, without the cores' correlation, at the one k-point (½, ½, 0).", "known_error": "It missed 5 measured barriers in oxides by 0.47 eV on average (at worst 1.16 too low). Other k-points moved its change by up to 0.05 eV in five hops in Si and Ge.", "barrier_eV": 1.03, "each_run_with_its_scf": ["20.4 minutes on 32 vCPUs, with 28 GiB", "26.2 minutes on 32 vCPUs, with 28 GiB"]}, {"method": "CCSD(T) embedded in RPA+", "program": "dft", "how": "The value in RPA+ on HSE06's orbitals, plus the change when coupled cluster with singles, doubles and perturbative triples replaces it for 60 electrons on and around 1 B, 7 O and 8 Be, in the same cell and at the same k-point. It keeps about 8 to 11 virtual natural orbitals for each occupied one, with an MP2 correction for more. The rest of the crystal stays in RPA+.", "known_error": "It missed 5 measured barriers in oxides by 0.46 eV on average (at worst 1.13 too low). A larger region or more virtual orbitals moved it by up to 0.03 eV in five simple closed-shell hops.", "barrier_eV": 0.99, "each_run_with_its_scf_and_rpa": ["55.2 minutes on 32 vCPUs, with 40 GiB", "57.1 minutes on 32 vCPUs, with 40 GiB"]}], "warnings_in_those_runs": {"correlation_precision": "With these settings, the correlated method runs partly below double precision."}, "structures": {"about": "r²SCAN's places in the smaller cell, in Å, of the atoms near the change, at the minimum and then at the saddle, where like atoms are paired by nearness. The saddle needn't lie beside the minimum, so the arrows needn't show a single hop, and an atom's periodic image may be nearer to the guest than the place that is shown. A star marks CCSD(T)'s region.", "unit_cell_ang": [[2.69, 0.0, 0.0], [-1.345, 2.33, 0.0], [0.0, 0.0, 4.37]], "supercell_ang": [[0.0, 9.319, 0.0], [-8.071, -4.66, 0.0], [0.0, 0.0, 13.109]], "atoms": ["B* 0.00 0.00 0.00 → 0.78 -0.93 0.02", "O* -0.77 -0.44 1.05 → -0.66 -0.46 0.09", "Be* -1.86 0.67 0.91 → -1.68 0.59 0.73", "Be* -0.35 -1.94 0.91 → -0.55 -1.89 0.88", "O* 1.05 -2.45 0.21 → 0.78 -2.56 0.16", "Be* -0.29 -0.17 -1.69 → -0.22 -0.27 -1.51", "Be* -0.31 -0.18 2.66 → -0.23 -0.15 2.91", "Be* 1.35 0.78 0.73 → 1.45 0.53 0.86", "Be* 2.43 -0.12 -1.46 → 2.05 -0.32 -1.25", "Be* 2.42 -1.65 0.74 → 2.47 -1.40 0.83", "Be* 1.06 -2.45 -1.46 → 1.00 -2.37 -1.48", "O* -0.24 -1.92 2.55 → -0.31 -1.73 2.45", "O* -1.79 0.76 2.55 → -1.59 0.62 2.38", "O* 2.61 -0.12 0.19 → 2.84 0.03 0.22", "O* -3.05 -0.12 0.19 → -3.04 -0.11 0.21", "O* -1.63 -2.57 0.19 → -1.76 -2.61 0.22", "Be -2.91 -1.68 0.74 → -3.00 -1.66 0.73", "O 1.16 0.67 -2.13 → 1.05 0.69 -2.08", "O -1.66 0.66 -2.11 → -1.63 0.63 -2.02", "O -0.27 -1.77 -2.12 → -0.37 -1.78 -2.13", "O 1.13 0.66 2.41 → 1.16 0.65 2.47", "O 1.19 2.32 0.19 → 1.10 2.09 0.21", "O -1.60 2.14 0.22 → -1.61 2.12 0.20", "O 2.42 -1.69 -1.99 → 2.43 -1.74 -2.04", "Be -1.59 -2.48 -1.47 → -1.66 -2.52 -1.48", "Be -2.94 -0.13 -1.47 → -2.96 -0.14 -1.46", "O -2.93 -1.69 2.41 → -2.95 -1.68 2.40", "Be 1.11 2.17 -1.46 → 1.08 2.16 -1.46", "Be -3.01 -0.13 2.99 → -2.94 -0.14 2.92", "Be -1.62 -2.53 2.99 → -1.64 -2.50 2.97", "Be -0.22 2.93 0.74 → -0.24 2.87 0.73", "O 2.42 -1.70 2.40 → 2.46 -1.67 2.44", "Be -1.60 2.14 -1.46 → -1.61 2.15 -1.47", "Be 1.09 -4.04 0.74 → 1.04 -4.07 0.74", "O 3.76 -2.46 0.20 → 3.70 -2.44 0.22", "Be 1.12 -2.54 2.98 → 1.09 -2.47 2.92"]}, "run_times": ["r²SCAN single point, in the DFT code, 2 runs (145 atoms): 11 to 12 s each on 16 vCPUs (AMD EPYC).", "HSE06 single point, in the DFT code, 2 runs (145 atoms): 44 to 54 s each on 16 vCPUs (AMD EPYC).", "RPA+ single point on r²SCAN's orbitals, in the DFT code, 2 runs (145 atoms): 1,040 to 1,127 s each on 32 vCPUs (AMD EPYC).", "RPA+ single point on HSE06's orbitals, in the DFT code, 2 runs (145 atoms): 1,228 to 1,574 s each on 32 vCPUs (AMD EPYC).", "CCSD(T) within RPA+ single point on HSE06's orbitals, in the DFT code, 2 runs (145 atoms): 3,312 to 3,429 s each on 32 vCPUs (AMD EPYC)."]}